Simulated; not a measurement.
{"material": "amorphous Si₀.₉Zr₀.₁O₂ on GaAs", "family": "amorphous insulators on silicon, germanium and other cubic channels", "design": {"channel": "GaAs", "host": "Si", "guest": "Zr", "share": 0.1, "nitrogen": 0}, "what": "one periodic stack of amorphous Si₀.₉Zr₀.₁O₂ and GaAs(001), with two interfaces", "formula": "Ga48Zr5As40O108Si43", "method": "A stack is periodic, with two abrupt interfaces on GaAs(001), and has no native oxide, interlayer, hydrogen or fixed charge. Both of the channel's faces end in Ga. The insulator has just enough extra anions to take the electrons of the faces' cut bonds. The insulator was melted and quenched between the faces by the learned potential PET-MAD, with every mass set to 25 u, under restraints that keep the channel whole, its back bonds free of anions, the anions apart and the film unpolarised. Then r²SCAN relaxed it for up to about eight steps at one k-point, with the channel's inner planes held, and lined up the two sides by the potentials at their atoms. The insulator's edges are medians over 6 cells of the glass alone, which PET-MAD quenched and r²SCAN relaxed. They are from PBE0 with 1/ε∞ of exact exchange, in one snapshot of PET-MAD's zero-point and 300 K vibrations. The channel's edges are HSE06's at r²SCAN's lattice, with the valence edge raised as spin–orbit coupling raises r²SCAN's. The code is our DFT code, but for the channel's lattice and spin–orbit shift and the glass's ε∞, which are VASP's.", "check_against_measurements": {"summary": "This method failed its check, against internal photoemission from one group on 12 channels and photoemission from seven groups on silicon. Between channels, a change in the insulator's conduction edge over the channel's valence edge was 0.68 eV off (root mean square), where 0.5 was allowed and predicting no change gives 0.70. A change of insulator was 0.69 eV off for electrons, against 0.64, and 0.87 for holes, against 0.92. Without silica, both were about twice as far off as predicting no change. Against internal photoemission, the conduction edges of insulators other than silica lay 0.5 eV too low on silicon, on average, and 0.5 eV too high on germanium. Barriers for holes were 0.7 eV too high on average, and Al₂O₃'s and HfO₂'s on silicon 0.9 to 2.3 eV too high. Nine of the alloy channels weren't compared, SiGe among them. The channel's gap, which the barrier for electrons subtracts, is unchecked, as are the density, the permittivity and the bonds.", "properties": {}}, "caveats": ["The potential feels no long-range field, and it sets where the ions near the interface end up, and so the interface's dipole. Melting eight pairs again in r²SCAN moved their mean barriers by up to 0.7 eV, and the standard errors leave that out.", "A stack has a gap if r²SCAN gives it over 0.3 eV at its one k-point. The others are averaged in, and the mean is unsound if they are the majority.", "By our own rule, a cell is partly crystallised if its cations' strongest Bragg peak is over half a perfect crystal's. Glassy ones have 0.15 to 0.4 of it, and some lie between.", "The hybrid's gaps of these glasses can miss those of real films by about 2 eV either way. Silica's is 9.9 eV against a measured 8.9 (Afanas'ev and Stesmans, 2000)."], "this_stack": {"electron_barrier_ev": 4.657, "hole_barrier_ev": 3.503, "r2scan_gap_at_one_k_point_ev": 1.61}, "mean_of_all_stacks": {"electron_barrier_ev": 3.791, "hole_barrier_ev": 4.368, "percent_with_a_gap": 90.0}, "partly_crystallised": false, "strongest_bragg_peak_of_the_cations": 0.182, "mean_atom_of_the_channel_faces": {"bonds_to_insulator_anions": 1.875, "bonds_to_insulator_cations": 0.062, "bonds_along_the_face": 0.0, "share_with_under_four_bonds": 0.25}, "largest_force_left_ev_angstrom": 0.108, "quench_ps": 13.8, "structure_from_learned_potential": {"lattice_angstrom": [[11.336, 0.0, 0.0], [0.0, 11.336, 0.0], [0.0, 0.0, 34.558]], "sites_fractional": [["Ga", 0.0301, 0.0453, 0.4179], ["Ga", 0.2721, 0.2624, 0.4106], ["Ga", 0.0373, 0.5338, 0.4135], ["Ga", 0.2611, 0.7428, 0.4017], ["Ga", 0.5409, 0.0132, 0.4197], ["Ga", 0.7405, 0.2136, 0.4147], ["Ga", 0.4699, 0.4745, 0.4119], ["Ga", 0.765, 0.7551, 0.3947], ["As", 0.1277, 0.3778, 0.3722], ["As", 0.3883, 0.1185, 0.3735], ["As", 0.1258, 0.887, 0.3741], ["As", 0.3751, 0.6097, 0.3632], ["As", 0.6252, 0.366, 0.3741], ["As", 0.8891, 0.1326, 0.3705], ["As", 0.6112, 0.8725, 0.3683], ["As", 0.8894, 0.6138, 0.3664], ["Ga", 0.0033, 0.2584, 0.3283], ["Ga", 0.255, 0.0022, 0.3304], ["Ga", 0.0047, 0.7575, 0.3286], ["Ga", 0.2445, 0.4946, 0.3261], ["Ga", 0.5017, 0.2498, 0.3297], ["Ga", 0.752, 0.0015, 0.3294], ["Ga", 0.4934, 0.7442, 0.3263], ["Ga", 0.7461, 0.4904, 0.3294], ["As", 0.125, 0.125, 0.287], ["As", 0.375, 0.375, 0.287], ["As", 0.125, 0.625, 0.287], ["As", 0.375, 0.875, 0.287], ["As", 0.625, 0.125, 0.287], ["As", 0.875, 0.375, 0.287], ["As", 0.625, 0.625, 0.287], ["As", 0.875, 0.875, 0.287], ["Ga", 0.0, 0.0, 0.246], ["Ga", 0.25, 0.25, 0.246], ["Ga", 0.0, 0.5, 0.246], ["Ga", 0.25, 0.75, 0.246], ["Ga", 0.5, 0.0, 0.246], ["Ga", 0.75, 0.25, 0.246], ["Ga", 0.5, 0.5, 0.246], ["Ga", 0.75, 0.75, 0.246], ["As", 0.125, 0.375, 0.205], ["As", 0.375, 0.125, 0.205], ["As", 0.125, 0.875, 0.205], ["As", 0.375, 0.625, 0.205], ["As", 0.625, 0.375, 0.205], ["As", 0.875, 0.125, 0.205], ["As", 0.625, 0.875, 0.205], ["As", 0.875, 0.625, 0.205], ["Ga", 0.0, 0.25, 0.164], ["Ga", 0.25, 0.0, 0.164], ["Ga", 0.0, 0.75, 0.164], ["Ga", 0.25, 0.5, 0.164], ["Ga", 0.5, 0.25, 0.164], ["Ga", 0.75, 0.0, 0.164], ["Ga", 0.5, 0.75, 0.164], ["Ga", 0.75, 0.5, 0.164], ["As", 0.125, 0.125, 0.123], ["As", 0.375, 0.375, 0.123], ["As", 0.125, 0.625, 0.123], ["As", 0.375, 0.875, 0.123], ["As", 0.625, 0.125, 0.123], ["As", 0.875, 0.375, 0.123], ["As", 0.625, 0.625, 0.123], ["As", 0.875, 0.875, 0.123], ["Ga", 0.0037, 0.9958, 0.0814], ["Ga", 0.25, 0.2539, 0.0845], ["Ga", 0.9972, 0.4986, 0.0835], ["Ga", 0.2501, 0.7571, 0.0805], ["Ga", 0.5006, 0.0024, 0.0829], ["Ga", 0.7517, 0.2545, 0.0804], ["Ga", 0.5004, 0.5054, 0.0819], ["Ga", 0.7526, 0.7469, 0.0819], ["As", 0.1217, 0.3693, 0.0449], ["As", 0.3762, 0.1349, 0.0441], ["As", 0.1246, 0.8734, 0.0376], ["As", 0.3867, 0.6397, 0.0418], ["As", 0.6251, 0.3879, 0.0389], ["As", 0.8875, 0.1345, 0.0407], ["As", 0.6095, 0.8672, 0.0433], ["As", 0.8643, 0.6054, 0.0434], ["Ga", 0.0782, 0.1912, 0.0041], ["Ga", 0.2336, 0.0361, 0.0018], ["Ga", 0.0219, 0.6974, 0.0078], ["Ga", 0.24, 0.513, 0.0114], ["Ga", 0.4685, 0.2852, 0.0033], ["Ga", 0.7735, 0.973, 0.0201], ["Ga", 0.5143, 0.7224, 0.9875], ["Ga", 0.6814, 0.5239, 0.9849], ["O", 0.154, 0.7556, 0.6913], ["O", 0.3548, 0.6885, 0.5996], ["O", 0.2186, 0.9966, 0.4931], ["O", 0.114, 0.2037, 0.6765], ["Si", 0.1359, 0.0868, 0.8208], ["Zr", 0.5016, 0.7351, 0.761], ["O", 0.0307, 0.486, 0.7484], ["O", 0.6466, 0.1094, 0.5978], ["O", 0.871, 0.0706, 0.8916], ["O", 0.9666, 0.7975, 0.6496], ["O", 0.7735, 0.8237, 0.9201], ["O", 0.2186, 0.5522, 0.859], ["Si", 0.2638, 0.4384, 0.8815], ["O", 0.8787, 0.8572, 0.7877], ["O", 0.7631, 0.4689, 0.8495], ["O", 0.9332, 0.6382, 0.5258], ["O", 0.1832, 0.8272, 0.6187], ["O", 0.7525, 0.713, 0.6652], ["Si", 0.1019, 0.8369, 0.6572], ["O", 0.3794, 0.795, 0.4337], ["O", 0.2154, 0.3828, 0.7113], ["Si", 0.8615, 0.5741, 0.8464], ["O", 0.9357, 0.4078, 0.5218], ["O", 0.4421, 0.9205, 0.8403], ["Si", 0.7615, 0.3531, 0.8211], ["O", 0.6601, 0.119, 0.5247], ["Si", 0.1808, 0.1344, 0.4875], ["O", 0.5247, 0.5961, 0.4419], ["O", 0.229, 0.6006, 0.7414], ["O", 0.573, 0.1524, 0.7604], ["Si", 0.0444, 0.3418, 0.9271], ["Si", 0.3698, 0.3494, 0.6097], ["O", 0.0886, 0.7472, 0.7918], ["O", 0.3634, 0.7831, 0.727], ["Si", 0.8946, 0.5044, 0.7649], ["O", 0.5066, 0.2811, 0.5083], ["Si", 0.8163, 0.6524, 0.5529], ["O", 0.657, 0.4919, 0.6731], ["O", 0.4481, 0.2377, 0.6258], ["O", 0.1358, 0.1005, 0.6086], ["O", 0.6711, 0.9578, 0.8535], ["O", 0.5263, 0.134, 0.8373], ["Zr", 0.5119, 0.0141, 0.5782], ["O", 0.518, 0.3237, 0.9541], ["Si", 0.6456, 0.8242, 0.5134], ["O", 0.2865, 0.8509, 0.5499], ["Si", 0.3081, 0.9069, 0.8575], ["Si", 0.799, 0.7713, 0.9614], ["O", 0.8358, 0.382, 0.7833], ["O", 0.1997, 0.1928, 0.797], ["O", 0.9189, 0.5874, 0.8895], ["Si", 0.898, 0.5491, 0.9334], ["Si", 0.8075, 0.9527, 0.4538], ["O", 0.715, 0.0382, 0.428], ["Si", 0.4291, 0.1707, 0.6672], ["O", 0.0503, 0.2331, 0.956], ["O", 0.1076, 0.973, 0.6714], ["O", 0.3137, 0.889, 0.904], ["O", 0.7395, 0.9127, 0.4927], ["O", 0.2847, 0.2279, 0.4961], ["O", 0.6871, 0.6988, 0.9819], ["Si", 0.168, 0.4688, 0.7445], ["O", 0.9498, 0.5199, 0.4565], ["O", 0.9315, 0.0221, 0.4596], ["O", 0.4026, 0.1128, 0.549], ["Si", 0.9335, 0.432, 0.6385], ["Si", 0.5691, 0.2037, 0.7166], ["O", 0.5146, 0.0902, 0.4647], ["O", 0.2543, 0.7909, 0.84], ["O", 0.8229, 0.6349, 0.7653], ["O", 0.403, 0.6459, 0.7958], ["O", 0.1492, 0.1525, 0.4406], ["O", 0.9954, 0.4591, 0.9495], ["Si", 0.1686, 0.0906, 0.6541], ["O", 0.2344, 0.0264, 0.8486], ["O", 0.1722, 0.3802, 0.9118], ["O", 0.4278, 0.4758, 0.6187], ["O", 0.913, 0.6769, 0.9589], ["O", 0.9536, 0.5416, 0.8132], ["O", 0.7124, 0.7063, 0.5271], ["Si", 0.9863, 0.5265, 0.5014], ["O", 0.7986, 0.7049, 0.8379], ["O", 0.5853, 0.6571, 0.7189], ["Si", 0.1817, 0.8843, 0.52], ["O", 0.8313, 0.3525, 0.6576], ["O", 0.1673, 0.6326, 0.4335], ["Si", 0.865, 0.7052, 0.6363], ["Si", 0.4407, 0.4437, 0.9491], ["O", 0.2247, 0.4264, 0.7861], ["Si", 0.5358, 0.2208, 0.8003], ["Si", 0.0148, 0.8603, 0.8054], ["Si", 0.2725, 0.6937, 0.7068], ["O", 0.037, 0.1515, 0.8466], ["O", 0.054, 0.4246, 0.6621], ["O", 0.0784, 0.9858, 0.7936], ["O", 0.1545, 0.7728, 0.4927], ["Si", 0.2814, 0.3067, 0.8057], ["O", 0.9507, 0.3033, 0.8945], ["O", 0.6255, 0.3254, 0.811], ["O", 0.5385, 0.6664, 0.6441], ["O", 0.7813, 0.5197, 0.5665], ["O", 0.5496, 0.101, 0.6824], ["O", 0.8594, 0.0902, 0.5692], ["O", 0.0664, 0.9195, 0.545], ["Si", 0.4493, 0.701, 0.4615], ["O", 0.8417, 0.8323, 0.4313], ["O", 0.4405, 0.2643, 0.7039], ["O", 0.9493, 0.3797, 0.5951], ["O", 0.1305, 0.5417, 0.5033], ["O", 0.3502, 0.3329, 0.5636], ["O", 0.7585, 0.2944, 0.5608], ["O", 0.2499, 0.3427, 0.6349], ["O", 0.149, 0.6237, 0.9896], ["O", 0.4116, 0.2824, 0.79], ["Si", 0.2025, 0.6438, 0.4807], ["Si", 0.16, 0.3373, 0.6708], ["O", 0.8125, 0.234, 0.8414], ["Si", 0.7862, 0.7466, 0.791], ["O", 0.6799, 0.2902, 0.7116], ["O", 0.0771, 0.1648, 0.5177], ["O", 0.3455, 0.4123, 0.9847], ["Si", 0.5961, 0.1863, 0.4881], ["O", 0.2951, 0.3337, 0.8515], ["O", 0.3443, 0.0237, 0.9644], ["O", 0.3624, 0.3747, 0.4325], ["Si", 0.5406, 0.0086, 0.8591], ["Zr", 0.827, 0.9102, 0.8728], ["O", 0.8338, 0.4736, 0.7209], ["O", 0.3794, 0.4716, 0.9087], ["O", 0.4809, 0.8375, 0.955], ["O", 0.3434, 0.638, 0.4873], ["O", 0.7701, 0.4975, 0.9434], ["O", 0.5874, 0.8873, 0.55], ["O", 0.3099, 0.0934, 0.6644], ["O", 0.8353, 0.7337, 0.591], ["Si", 0.7502, 0.4017, 0.693], ["Si", 0.308, 0.8226, 0.5956], ["O", 0.91, 0.5714, 0.6376], ["O", 0.8531, 0.8692, 0.9905], ["O", 0.6938, 0.2554, 0.4625], ["Si", 0.3854, 0.2408, 0.5293], ["Si", 0.4119, 0.9425, 0.9329], ["Zr", 0.029, 0.0768, 0.5638], ["Si", 0.9174, 0.1872, 0.8689], ["Zr", 0.2294, 0.6487, 0.8103], ["Si", 0.7336, 0.1543, 0.564], ["O", 0.5052, 0.0172, 0.9057], ["O", 0.9858, 0.8711, 0.8518], ["O", 0.4037, 0.9171, 0.611], ["O", 0.6531, 0.7907, 0.7847], ["Si", 0.4124, 0.61, 0.6336], ["O", 0.5224, 0.5568, 0.9649], ["O", 0.3293, 0.6145, 0.6722], ["Si", 0.8543, 0.3981, 0.5603], ["Si", 0.6371, 0.6326, 0.6762], ["O", 0.5409, 0.785, 0.4844]]}, "structure_after_r2scan": {"lattice_angstrom": [[11.336, 0.0, 0.0], [0.0, 11.336, 0.0], [0.0, 0.0, 34.558]], "sites_fractional": [["Ga", 0.0203, 0.0391, 0.4171], ["Ga", 0.268, 0.2545, 0.4109], ["Ga", 0.0286, 0.5271, 0.4105], ["Ga", 0.2531, 0.7367, 0.3997], ["Ga", 0.5341, 0.009, 0.4173], ["Ga", 0.7342, 0.211, 0.4126], ["Ga", 0.4671, 0.4709, 0.4105], ["Ga", 0.7607, 0.7495, 0.3938], ["As", 0.1242, 0.3705, 0.3719], ["As", 0.3851, 0.1152, 0.3725], ["As", 0.1207, 0.8837, 0.3736], ["As", 0.3708, 0.6055, 0.3619], ["As", 0.6227, 0.3645, 0.3727], ["As", 0.8844, 0.1296, 0.3693], ["As", 0.6069, 0.8666, 0.3677], ["As", 0.8853, 0.6118, 0.3644], ["Ga", 0.0012, 0.2547, 0.3279], ["Ga", 0.2517, 0.9995, 0.3303], ["Ga", 0.0032, 0.7564, 0.3283], ["Ga", 0.2396, 0.4889, 0.326], ["Ga", 0.4985, 0.2479, 0.3293], ["Ga", 0.7489, 0.998, 0.3296], ["Ga", 0.4899, 0.7402, 0.3259], ["Ga", 0.7425, 0.4882, 0.3286], ["As", 0.125, 0.125, 0.287], ["As", 0.375, 0.375, 0.287], ["As", 0.125, 0.625, 0.287], ["As", 0.375, 0.875, 0.287], ["As", 0.625, 0.125, 0.287], ["As", 0.875, 0.375, 0.287], ["As", 0.625, 0.625, 0.287], ["As", 0.875, 0.875, 0.287], ["Ga", 0.0, 0.0, 0.246], ["Ga", 0.25, 0.25, 0.246], ["Ga", 0.0, 0.5, 0.246], ["Ga", 0.25, 0.75, 0.246], ["Ga", 0.5, 0.0, 0.246], ["Ga", 0.75, 0.25, 0.246], ["Ga", 0.5, 0.5, 0.246], ["Ga", 0.75, 0.75, 0.246], ["As", 0.125, 0.375, 0.205], ["As", 0.375, 0.125, 0.205], ["As", 0.125, 0.875, 0.205], ["As", 0.375, 0.625, 0.205], ["As", 0.625, 0.375, 0.205], ["As", 0.875, 0.125, 0.205], ["As", 0.625, 0.875, 0.205], ["As", 0.875, 0.625, 0.205], ["Ga", 0.0, 0.25, 0.164], ["Ga", 0.25, 0.0, 0.164], ["Ga", 0.0, 0.75, 0.164], ["Ga", 0.25, 0.5, 0.164], ["Ga", 0.5, 0.25, 0.164], ["Ga", 0.75, 0.0, 0.164], ["Ga", 0.5, 0.75, 0.164], ["Ga", 0.75, 0.5, 0.164], ["As", 0.125, 0.125, 0.123], ["As", 0.375, 0.375, 0.123], ["As", 0.125, 0.625, 0.123], ["As", 0.375, 0.875, 0.123], ["As", 0.625, 0.125, 0.123], ["As", 0.875, 0.375, 0.123], ["As", 0.625, 0.625, 0.123], ["As", 0.875, 0.875, 0.123], ["Ga", 0.0058, 0.9945, 0.0814], ["Ga", 0.2481, 0.251, 0.0848], ["Ga", 0.9918, 0.5068, 0.0854], ["Ga", 0.2504, 0.7556, 0.0799], ["Ga", 0.5034, 0.9988, 0.0822], ["Ga", 0.7473, 0.2529, 0.0812], ["Ga", 0.5, 0.5042, 0.0815], ["Ga", 0.7496, 0.7495, 0.0808], ["As", 0.1224, 0.3815, 0.0478], ["As", 0.3693, 0.1294, 0.0429], ["As", 0.1167, 0.8647, 0.0342], ["As", 0.383, 0.6329, 0.0392], ["As", 0.6181, 0.3788, 0.0379], ["As", 0.8722, 0.1208, 0.0403], ["As", 0.601, 0.8599, 0.0395], ["As", 0.8591, 0.6027, 0.0428], ["Ga", 0.0141, 0.2468, 0.0098], ["Ga", 0.2684, 0.986, 0.004], ["Ga", 0.0158, 0.678, 0.0029], ["Ga", 0.2383, 0.5094, 0.0069], ["Ga", 0.4608, 0.2749, 0.0023], ["Ga", 0.7661, 0.9544, 0.0132], ["Ga", 0.5058, 0.6947, 0.9817], ["Ga", 0.6661, 0.4973, 0.9804], ["O", 0.1346, 0.7282, 0.6895], ["O", 0.3347, 0.6643, 0.5971], ["O", 0.2069, 0.9795, 0.4906], ["O", 0.084, 0.1804, 0.6738], ["Si", 0.1129, 0.0547, 0.8148], ["Zr", 0.485, 0.7074, 0.7579], ["O", 0.0183, 0.4511, 0.7466], ["O", 0.628, 0.1032, 0.5918], ["O", 0.8525, 0.0243, 0.8872], ["O", 0.9469, 0.7751, 0.648], ["O", 0.76, 0.7801, 0.9151], ["O", 0.2034, 0.5148, 0.8553], ["Si", 0.2514, 0.4024, 0.8777], ["O", 0.8691, 0.8114, 0.7786], ["O", 0.7463, 0.441, 0.8464], ["O", 0.92, 0.6262, 0.5223], ["O", 0.1627, 0.804, 0.6174], ["O", 0.7306, 0.6897, 0.6614], ["Si", 0.0821, 0.8119, 0.6562], ["O", 0.3711, 0.7885, 0.4314], ["O", 0.1997, 0.3544, 0.7074], ["Si", 0.8489, 0.5416, 0.8437], ["O", 0.9215, 0.395, 0.5165], ["O", 0.4238, 0.892, 0.8365], ["Si", 0.7469, 0.3201, 0.8204], ["O", 0.6651, 0.1098, 0.517], ["Si", 0.1721, 0.1182, 0.4858], ["O", 0.5196, 0.5945, 0.4398], ["O", 0.2137, 0.5697, 0.7386], ["O", 0.5632, 0.1243, 0.7557], ["Si", 0.0411, 0.3013, 0.928], ["Si", 0.3457, 0.32, 0.6076], ["O", 0.0849, 0.7197, 0.787], ["O", 0.344, 0.7566, 0.7251], ["Si", 0.8815, 0.4628, 0.7631], ["O", 0.4974, 0.267, 0.5086], ["Si", 0.8027, 0.6394, 0.5495], ["O", 0.6472, 0.4657, 0.6712], ["O", 0.4219, 0.2053, 0.6232], ["O", 0.12, 0.0724, 0.6076], ["O", 0.6579, 0.9153, 0.8455], ["O", 0.5207, 0.0988, 0.8322], ["Zr", 0.494, 0.9972, 0.5792], ["O", 0.5081, 0.3013, 0.9521], ["Si", 0.6332, 0.8164, 0.5115], ["O", 0.266, 0.8302, 0.5487], ["Si", 0.2902, 0.8798, 0.8546], ["Si", 0.7887, 0.7402, 0.9578], ["O", 0.8272, 0.3408, 0.7831], ["O", 0.1792, 0.1626, 0.7924], ["O", 0.9086, 0.5503, 0.8867], ["Si", 0.8873, 0.515, 0.9309], ["Si", 0.7984, 0.9509, 0.4511], ["O", 0.7068, 0.0379, 0.4254], ["Si", 0.4054, 0.1438, 0.6659], ["O", 0.0718, 0.2122, 0.9637], ["O", 0.0856, 0.9475, 0.6709], ["O", 0.2984, 0.8834, 0.9016], ["O", 0.724, 0.8981, 0.4867], ["O", 0.2802, 0.2091, 0.4919], ["O", 0.6775, 0.6708, 0.9795], ["Si", 0.1555, 0.4373, 0.742], ["O", 0.9361, 0.5135, 0.4523], ["O", 0.9194, 0.0234, 0.4587], ["O", 0.3923, 0.089, 0.5451], ["Si", 0.9185, 0.4132, 0.634], ["Si", 0.555, 0.1731, 0.7118], ["O", 0.5037, 0.0862, 0.4614], ["O", 0.2425, 0.7552, 0.8417], ["O", 0.801, 0.5883, 0.7624], ["O", 0.3885, 0.6156, 0.7925], ["O", 0.1408, 0.1406, 0.439], ["O", 0.9811, 0.4198, 0.9476], ["Si", 0.1441, 0.0659, 0.6538], ["O", 0.2112, 0.9916, 0.8419], ["O", 0.1593, 0.3444, 0.9079], ["O", 0.4016, 0.447, 0.6167], ["O", 0.9013, 0.6434, 0.9559], ["O", 0.9408, 0.5086, 0.8105], ["O", 0.7008, 0.6977, 0.5238], ["Si", 0.9723, 0.5154, 0.4975], ["O", 0.788, 0.6733, 0.8339], ["O", 0.5625, 0.6308, 0.7145], ["Si", 0.1659, 0.8683, 0.5178], ["O", 0.8165, 0.3293, 0.6509], ["O", 0.1585, 0.6231, 0.4297], ["Si", 0.8458, 0.6848, 0.6337], ["Si", 0.4289, 0.4189, 0.9451], ["O", 0.2162, 0.3927, 0.7825], ["Si", 0.5243, 0.1885, 0.7962], ["Si", 0.0007, 0.8278, 0.7983], ["Si", 0.2534, 0.6664, 0.7051], ["O", 0.0118, 0.1168, 0.8405], ["O", 0.0371, 0.4056, 0.6587], ["O", 0.0572, 0.9565, 0.786], ["O", 0.1404, 0.76, 0.4888], ["Si", 0.2669, 0.2712, 0.8022], ["O", 0.9468, 0.2385, 0.9006], ["O", 0.6124, 0.2939, 0.8074], ["O", 0.5214, 0.632, 0.6395], ["O", 0.7669, 0.5056, 0.5612], ["O", 0.5252, 0.0693, 0.6785], ["O", 0.8449, 0.0737, 0.5662], ["O", 0.0478, 0.9057, 0.5407], ["Si", 0.4383, 0.6945, 0.4599], ["O", 0.8434, 0.8397, 0.4254], ["O", 0.4277, 0.2395, 0.7009], ["O", 0.9397, 0.3683, 0.5899], ["O", 0.1171, 0.5281, 0.4986], ["O", 0.3295, 0.306, 0.5614], ["O", 0.7483, 0.2813, 0.5567], ["O", 0.2238, 0.31, 0.6312], ["O", 0.1407, 0.6083, 0.9816], ["O", 0.3966, 0.243, 0.7865], ["Si", 0.1901, 0.6316, 0.4772], ["Si", 0.1366, 0.3116, 0.6681], ["O", 0.795, 0.2085, 0.8451], ["Si", 0.7731, 0.7068, 0.7859], ["O", 0.667, 0.2537, 0.7031], ["O", 0.0721, 0.1508, 0.517], ["O", 0.3348, 0.3972, 0.9817], ["Si", 0.5871, 0.1802, 0.485], ["O", 0.282, 0.2968, 0.8479], ["O", 0.3684, 0.9879, 0.9649], ["O", 0.3581, 0.371, 0.4298], ["Si", 0.5313, 0.9729, 0.8536], ["Zr", 0.8102, 0.8649, 0.8674], ["O", 0.825, 0.4253, 0.7189], ["O", 0.3676, 0.4373, 0.9041], ["O", 0.4737, 0.7916, 0.9433], ["O", 0.3309, 0.6259, 0.4832], ["O", 0.7582, 0.4652, 0.9402], ["O", 0.5817, 0.884, 0.5484], ["O", 0.2841, 0.0709, 0.6654], ["O", 0.8202, 0.7172, 0.5883], ["Si", 0.7387, 0.3692, 0.6885], ["Si", 0.2877, 0.7994, 0.5944], ["O", 0.8908, 0.5512, 0.634], ["O", 0.8425, 0.8466, 0.9838], ["O", 0.673, 0.259, 0.4578], ["Si", 0.3755, 0.2196, 0.5271], ["Si", 0.413, 0.911, 0.9277], ["Zr", 0.0146, 0.061, 0.562], ["Si", 0.901, 0.1449, 0.8681], ["Zr", 0.2177, 0.619, 0.8086], ["Si", 0.7217, 0.1415, 0.5592], ["O", 0.506, 0.9839, 0.9005], ["O", 0.9687, 0.8391, 0.8444], ["O", 0.3841, 0.8935, 0.6098], ["O", 0.6414, 0.7548, 0.78], ["Si", 0.3911, 0.5829, 0.6309], ["O", 0.511, 0.5332, 0.9591], ["O", 0.3103, 0.5909, 0.6697], ["Si", 0.8424, 0.3855, 0.5557], ["Si", 0.6188, 0.6048, 0.6726], ["O", 0.5224, 0.7788, 0.485]]}, "definitions": "The barrier for holes is the channel's valence edge less the insulator's, and that for electrons is the insulator's conduction edge less the channel's. By our own rule, the glass's valence edge passes over one filled level for every 20 anions, which in oxides usually puts it 0.2 to 0.7 eV under the highest, and with nitrogen can put it further. Its conduction edge passes over up to as many empty levels that are spread over fewer than ten atoms.", "run_times": ["r²SCAN and HSE06 on the channel's crystal in our DFT code (8 atoms): 46 s on 16 vCPUs (Intel Xeon).", "melt, quench and vibrations of the glass with PET-MAD, 6 runs (114 atoms): 2,374 to 2,482 s each on 4 vCPUs (AMD EPYC).", "r²SCAN relaxation of the glass in our DFT code, 6 runs (114 atoms): 124 to 277 s each on 16 vCPUs (AMD EPYC, Intel Xeon).", "levels of the glass in our DFT code, once with HSE06 and twice with dielectric-dependent PBE0, 6 runs (114 atoms): 188 to 464 s each on 16 vCPUs (AMD EPYC, Intel Xeon).", "melt and quench of the insulator on the channel with PET-MAD, 10 runs (244 atoms): 585 to 1,295 s each on 16 vCPUs (AMD EPYC, Intel Xeon).", "r²SCAN relaxation of the stack in our DFT code, 10 runs (244 atoms): 261 to 763 s each on 16 vCPUs (AMD EPYC, Intel Xeon)."]}